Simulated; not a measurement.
{"series": "On β-ZrF₄(-111), one Zr atom takes one OCH₃ after another", "what_changes": "their number", "about": "These values are gathered from the members' own records, and the series may have further members that aren't given here. A pair of members is compared in the methods that have both. The methods disagree on it if two put it in opposite orders, each by more than any stated margin, and it's otherwise too close to tell if one is within that margin. Signs are counted likewise. A percentage is null where the mean size is within the margin. Agreement between methods doesn't show that they're right.", "quantities": [{"quantity": "the energy to take up the last ligand from its acid, in eV", "methods_and_checks": ["A model of a step in thermal atomic layer etching. Materials and reagents are varied systematically, so this pair needn't be a known or workable etch. Each value is the energy of its equation's right side less the left, so a large positive one is a very unfavourable step. What isn't in square brackets is a gas. Each gas is the one written molecule, though some would condense or form dimers, as those of Al and Ga do strongly. Plane-wave PAW DFT, with no zero-point terms. Learned potentials proposed the structures, r²SCAN+rVV10 converged them, and any other method is a single point on those. RPBE has no dispersion term, so can put a state that dispersion binds, as it does a large adsorbed molecule, far too high. This sort missed our check against the temperatures at which chlorosilanes and TiCl₄ begin to etch fluoride powders, which tests only an order. Over 17 cases, the energy of an atom's whole removal from one flat face in r²SCAN+rVV10 put 28 of 38 like pairs (74%) in the measured order, where the mark was 75% and chance gives 50%. Those cases rest on seven slabs, and no other ligand or sort of surface was tested. With two or more ligands on the atom, one search alone can miss a far lower form. "], "members": [{"member": "1", "note": "[surface] + CH₃OH → [Zr with 1 OCH₃] + HF.", "r²SCAN+rVV10": 0.09, "HSE06-D3(BJ)": 0.05, "rev-vdW-DF2": 0.06, "RPBE": 0.2, "ωB97M-V": 0.08}, {"member": "2", "note": "[Zr with 1 OCH₃] + CH₃OH → [Zr with 2 OCH₃] + HF.", "r²SCAN+rVV10": 0.29, "HSE06-D3(BJ)": 0.3, "rev-vdW-DF2": 0.3, "RPBE": 0.75, "ωB97M-V": 0.28}, {"member": "3", "note": "[Zr with 2 OCH₃] + CH₃OH → [Zr with 3 OCH₃] + HF. By a learned potential, the surface with 3 OCH₃ on its Zr atom and 3 F fewer is metastable by about 0.2 eV.", "r²SCAN+rVV10": 0.41, "HSE06-D3(BJ)": 0.39, "rev-vdW-DF2": 0.39, "RPBE": 0.81, "ωB97M-V": 0.37}, {"member": "4", "note": "[Zr with 3 OCH₃] + CH₃OH → [Zr with 4 OCH₃] + HF. By a learned potential, the surface with 4 OCH₃ on its Zr atom and 4 F fewer is metastable by about 0.2 eV.", "r²SCAN+rVV10": 0.44, "HSE06-D3(BJ)": 0.46, "rev-vdW-DF2": 0.44, "RPBE": 0.91, "ωB97M-V": 0.43}], "agreement": {"margin": 0.03, "all methods but RPBE": {"on_each_member's_sign": {"agree": 4, "disagree": 0}, "on_each_pair's_order": {"agree": 5, "disagree": 0, "too_close_to_tell": 1}}, "all methods": {"on_each_member's_sign": {"agree": 4, "disagree": 0}, "on_each_pair's_order": {"agree": 5, "disagree": 0, "too_close_to_tell": 1}}, "HSE06-D3(BJ) against r²SCAN+rVV10": {"on_each_member's_sign": {"agree": 4, "disagree": 0}, "on_each_pair's_order": {"agree": 5, "disagree": 0, "too_close_to_tell": 1}, "mean_difference": -0.0075, "mean_absolute_difference_as_percent_of_the_mean_size": 7.3, "mean_absolute_difference_in_changes_between_members_as_percent_of_their_mean_size": 17.9}, "rev-vdW-DF2 against r²SCAN+rVV10": {"on_each_member's_sign": {"agree": 4, "disagree": 0}, "on_each_pair's_order": {"agree": 5, "disagree": 0, "too_close_to_tell": 1}, "mean_difference": -0.01, "mean_absolute_difference_as_percent_of_the_mean_size": 4.9, "mean_absolute_difference_in_changes_between_members_as_percent_of_their_mean_size": 12.0}, "ωB97M-V against r²SCAN+rVV10": {"on_each_member's_sign": {"agree": 4, "disagree": 0}, "on_each_pair's_order": {"agree": 5, "disagree": 0, "too_close_to_tell": 1}, "mean_difference": -0.0175, "mean_absolute_difference_as_percent_of_the_mean_size": 5.7, "mean_absolute_difference_in_changes_between_members_as_percent_of_their_mean_size": 7.7}, "RPBE against r²SCAN+rVV10": {"on_each_member's_sign": {"agree": 4, "disagree": 0}, "on_each_pair's_order": {"agree": 5, "disagree": 0, "too_close_to_tell": 1}, "mean_difference": 0.36, "mean_absolute_difference_as_percent_of_the_mean_size": 117.1, "mean_absolute_difference_in_changes_between_members_as_percent_of_their_mean_size": 97.4}}}, {"quantity": "the energy for the atom to leave with its ligands, in eV", "methods_and_checks": ["A model of a step in thermal atomic layer etching. Materials and reagents are varied systematically, so this pair needn't be a known or workable etch. Each value is the energy of its equation's right side less the left, so a large positive one is a very unfavourable step. What isn't in square brackets is a gas. Each gas is the one written molecule, though some would condense or form dimers, as those of Al and Ga do strongly. Plane-wave PAW DFT, with no zero-point terms. Learned potentials proposed the structures, r²SCAN+rVV10 converged them, and any other method is a single point on those. RPBE has no dispersion term, so can put a state that dispersion binds, as it does a large adsorbed molecule, far too high. This sort missed our check against the temperatures at which chlorosilanes and TiCl₄ begin to etch fluoride powders, which tests only an order. Over 17 cases, the energy of an atom's whole removal from one flat face in r²SCAN+rVV10 put 28 of 38 like pairs (74%) in the measured order, where the mark was 75% and chance gives 50%. Those cases rest on seven slabs, and no other ligand or sort of surface was tested. With two or more ligands on the atom, one search alone can miss a far lower form. "], "members": [{"member": "1", "note": "[Zr with 1 OCH₃] → [vacancy] + ZrF₃(OCH₃).", "r²SCAN+rVV10": 3.03, "HSE06-D3(BJ)": 2.69, "rev-vdW-DF2": 2.3, "RPBE": 0.74, "ωB97M-V": 3.01}, {"member": "2", "note": "[Zr with 2 OCH₃] → [vacancy] + ZrF₂(OCH₃)₂.", "r²SCAN+rVV10": 3.19, "HSE06-D3(BJ)": 2.8, "rev-vdW-DF2": 2.43, "RPBE": 0.5, "ωB97M-V": 3.16}, {"member": "3", "note": "[Zr with 3 OCH₃] → [vacancy] + ZrF(OCH₃)₃. By a learned potential, the surface with 3 OCH₃ on its Zr atom and 3 F fewer is metastable by about 0.2 eV.", "r²SCAN+rVV10": 3.31, "HSE06-D3(BJ)": 2.88, "rev-vdW-DF2": 2.53, "RPBE": 0.26, "ωB97M-V": 3.29}, {"member": "4", "note": "[Zr with 4 OCH₃] → [vacancy] + Zr(OCH₃)₄. By a learned potential, the surface with 4 OCH₃ on its Zr atom and 4 F fewer is metastable by about 0.2 eV.", "r²SCAN+rVV10": 3.45, "HSE06-D3(BJ)": 2.96, "rev-vdW-DF2": 2.64, "RPBE": -0.02, "ωB97M-V": 3.42}], "agreement": {"margin": 0.03, "all methods but RPBE": {"on_each_member's_sign": {"agree": 4, "disagree": 0}, "on_each_pair's_order": {"agree": 6, "disagree": 0}}, "all methods": {"on_each_member's_sign": {"agree": 3, "disagree": 0, "too_close_to_tell": 1}, "on_each_pair's_order": {"agree": 0, "disagree": 6}}, "HSE06-D3(BJ) against r²SCAN+rVV10": {"on_each_member's_sign": {"agree": 4, "disagree": 0}, "on_each_pair's_order": {"agree": 6, "disagree": 0}, "mean_difference": -0.413, "mean_absolute_difference_as_percent_of_the_mean_size": 12.7, "mean_absolute_difference_in_changes_between_members_as_percent_of_their_mean_size": 35.5}, "rev-vdW-DF2 against r²SCAN+rVV10": {"on_each_member's_sign": {"agree": 4, "disagree": 0}, "on_each_pair's_order": {"agree": 6, "disagree": 0}, "mean_difference": -0.77, "mean_absolute_difference_as_percent_of_the_mean_size": 23.7, "mean_absolute_difference_in_changes_between_members_as_percent_of_their_mean_size": 18.8}, "ωB97M-V against r²SCAN+rVV10": {"on_each_member's_sign": {"agree": 4, "disagree": 0}, "on_each_pair's_order": {"agree": 6, "disagree": 0}, "mean_difference": -0.025, "mean_absolute_difference_as_percent_of_the_mean_size": 0.8, "mean_absolute_difference_in_changes_between_members_as_percent_of_their_mean_size": 2.9}, "RPBE against r²SCAN+rVV10": {"on_each_member's_sign": {"agree": 3, "disagree": 0, "too_close_to_tell": 1}, "on_each_pair's_order": {"agree": 0, "disagree": 6}, "mean_difference": -2.88, "mean_absolute_difference_as_percent_of_the_mean_size": 88.6, "mean_absolute_difference_in_changes_between_members_as_percent_of_their_mean_size": 282.6}}}, {"quantity": "the energy of the whole removal from this site, in eV", "methods_and_checks": ["A model of a step in thermal atomic layer etching. Materials and reagents are varied systematically, so this pair needn't be a known or workable etch. Each value is the energy of its equation's right side less the left, so a large positive one is a very unfavourable step. What isn't in square brackets is a gas. Each gas is the one written molecule, though some would condense or form dimers, as those of Al and Ga do strongly. Plane-wave PAW DFT, with no zero-point terms. Learned potentials proposed the structures, r²SCAN+rVV10 converged them, and any other method is a single point on those. RPBE has no dispersion term, so can put a state that dispersion binds, as it does a large adsorbed molecule, far too high. This sort missed our check against the temperatures at which chlorosilanes and TiCl₄ begin to etch fluoride powders, which tests only an order. Over 17 cases, the energy of an atom's whole removal from one flat face in r²SCAN+rVV10 put 28 of 38 like pairs (74%) in the measured order, where the mark was 75% and chance gives 50%. Those cases rest on seven slabs, and no other ligand or sort of surface was tested. With two or more ligands on the atom, one search alone can miss a far lower form. "], "members": [{"member": "1", "note": "[surface] + CH₃OH → [vacancy] + ZrF₃(OCH₃) + HF.", "r²SCAN+rVV10": 3.12, "HSE06-D3(BJ)": 2.74, "rev-vdW-DF2": 2.37, "RPBE": 0.94, "ωB97M-V": 3.09}, {"member": "2", "note": "[surface] + 2 CH₃OH → [vacancy] + ZrF₂(OCH₃)₂ + 2 HF.", "r²SCAN+rVV10": 3.58, "HSE06-D3(BJ)": 3.15, "rev-vdW-DF2": 2.79, "RPBE": 1.45, "ωB97M-V": 3.53}, {"member": "3", "note": "[surface] + 3 CH₃OH → [vacancy] + ZrF(OCH₃)₃ + 3 HF.", "r²SCAN+rVV10": 4.1, "HSE06-D3(BJ)": 3.62, "rev-vdW-DF2": 3.29, "RPBE": 2.02, "ωB97M-V": 4.03}, {"member": "4", "note": "[surface] + 4 CH₃OH → [vacancy] + Zr(OCH₃)₄ + 4 HF.", "r²SCAN+rVV10": 4.68, "HSE06-D3(BJ)": 4.15, "rev-vdW-DF2": 3.84, "RPBE": 2.65, "ωB97M-V": 4.58}], "agreement": {"margin": 0.03, "all methods but RPBE": {"on_each_member's_sign": {"agree": 4, "disagree": 0}, "on_each_pair's_order": {"agree": 6, "disagree": 0}}, "all methods": {"on_each_member's_sign": {"agree": 4, "disagree": 0}, "on_each_pair's_order": {"agree": 6, "disagree": 0}}, "HSE06-D3(BJ) against r²SCAN+rVV10": {"on_each_member's_sign": {"agree": 4, "disagree": 0}, "on_each_pair's_order": {"agree": 6, "disagree": 0}, "mean_difference": -0.455, "mean_absolute_difference_as_percent_of_the_mean_size": 11.8, "mean_absolute_difference_in_changes_between_members_as_percent_of_their_mean_size": 9.6}, "rev-vdW-DF2 against r²SCAN+rVV10": {"on_each_member's_sign": {"agree": 4, "disagree": 0}, "on_each_pair's_order": {"agree": 6, "disagree": 0}, "mean_difference": -0.797, "mean_absolute_difference_as_percent_of_the_mean_size": 20.6, "mean_absolute_difference_in_changes_between_members_as_percent_of_their_mean_size": 5.6}, "ωB97M-V against r²SCAN+rVV10": {"on_each_member's_sign": {"agree": 4, "disagree": 0}, "on_each_pair's_order": {"agree": 6, "disagree": 0}, "mean_difference": -0.0625, "mean_absolute_difference_as_percent_of_the_mean_size": 1.6, "mean_absolute_difference_in_changes_between_members_as_percent_of_their_mean_size": 4.4}, "RPBE against r²SCAN+rVV10": {"on_each_member's_sign": {"agree": 4, "disagree": 0}, "on_each_pair's_order": {"agree": 6, "disagree": 0}, "mean_difference": -2.1, "mean_absolute_difference_as_percent_of_the_mean_size": 54.4, "mean_absolute_difference_in_changes_between_members_as_percent_of_their_mean_size": 9.6}}}, {"quantity": "the energy of the whole removal from the bulk crystal, in eV", "methods_and_checks": ["A model of a step in thermal atomic layer etching. Materials and reagents are varied systematically, so this pair needn't be a known or workable etch. Each value is the energy of its equation's right side less the left, so a large positive one is a very unfavourable step. What isn't in square brackets is a gas. Each gas is the one written molecule, though some would condense or form dimers, as those of Al and Ga do strongly. Plane-wave PAW DFT, with no zero-point terms. Learned potentials proposed the structures, r²SCAN+rVV10 converged them, and any other method is a single point on those. RPBE has no dispersion term, so can put a state that dispersion binds, as it does a large adsorbed molecule, far too high. This sort missed our check against the temperatures at which chlorosilanes and TiCl₄ begin to etch fluoride powders, which tests only an order. Over 17 cases, the energy of an atom's whole removal from one flat face in r²SCAN+rVV10 put 28 of 38 like pairs (74%) in the measured order, where the mark was 75% and chance gives 50%. Those cases rest on seven slabs, and no other ligand or sort of surface was tested. With two or more ligands on the atom, one search alone can miss a far lower form. "], "members": [{"member": "1", "note": "[Zr's share of the crystal] + CH₃OH → ZrF₃(OCH₃) + HF.", "r²SCAN+rVV10": 2.97, "HSE06-D3(BJ)": 2.61, "rev-vdW-DF2": 2.23, "RPBE": 0.79, "ωB97M-V": 2.97}, {"member": "2", "note": "[Zr's share of the crystal] + 2 CH₃OH → ZrF₂(OCH₃)₂ + 2 HF.", "r²SCAN+rVV10": 3.43, "HSE06-D3(BJ)": 3.02, "rev-vdW-DF2": 2.66, "RPBE": 1.3, "ωB97M-V": 3.41}, {"member": "3", "note": "[Zr's share of the crystal] + 3 CH₃OH → ZrF(OCH₃)₃ + 3 HF.", "r²SCAN+rVV10": 3.95, "HSE06-D3(BJ)": 3.49, "rev-vdW-DF2": 3.15, "RPBE": 1.87, "ωB97M-V": 3.91}, {"member": "4", "note": "[Zr's share of the crystal] + 4 CH₃OH → Zr(OCH₃)₄ + 4 HF.", "r²SCAN+rVV10": 4.53, "HSE06-D3(BJ)": 4.02, "rev-vdW-DF2": 3.7, "RPBE": 2.5, "ωB97M-V": 4.46}], "agreement": {"margin": 0.03, "all methods but RPBE": {"on_each_member's_sign": {"agree": 4, "disagree": 0}, "on_each_pair's_order": {"agree": 6, "disagree": 0}}, "all methods": {"on_each_member's_sign": {"agree": 4, "disagree": 0}, "on_each_pair's_order": {"agree": 6, "disagree": 0}}, "HSE06-D3(BJ) against r²SCAN+rVV10": {"on_each_member's_sign": {"agree": 4, "disagree": 0}, "on_each_pair's_order": {"agree": 6, "disagree": 0}, "mean_difference": -0.435, "mean_absolute_difference_as_percent_of_the_mean_size": 11.7, "mean_absolute_difference_in_changes_between_members_as_percent_of_their_mean_size": 9.6}, "rev-vdW-DF2 against r²SCAN+rVV10": {"on_each_member's_sign": {"agree": 4, "disagree": 0}, "on_each_pair's_order": {"agree": 6, "disagree": 0}, "mean_difference": -0.785, "mean_absolute_difference_as_percent_of_the_mean_size": 21.1, "mean_absolute_difference_in_changes_between_members_as_percent_of_their_mean_size": 5.8}, "ωB97M-V against r²SCAN+rVV10": {"on_each_member's_sign": {"agree": 4, "disagree": 0}, "on_each_pair's_order": {"agree": 6, "disagree": 0}, "mean_difference": -0.0325, "mean_absolute_difference_as_percent_of_the_mean_size": 0.9, "mean_absolute_difference_in_changes_between_members_as_percent_of_their_mean_size": 4.4}, "RPBE against r²SCAN+rVV10": {"on_each_member's_sign": {"agree": 4, "disagree": 0}, "on_each_pair's_order": {"agree": 6, "disagree": 0}, "mean_difference": -2.1, "mean_absolute_difference_as_percent_of_the_mean_size": 56.6, "mean_absolute_difference_in_changes_between_members_as_percent_of_their_mean_size": 9.6}}}, {"quantity": "the energy to take up the last ligand from another reagent, in eV", "methods_and_checks": ["A model of a step in thermal atomic layer etching. Materials and reagents are varied systematically, so this pair needn't be a known or workable etch. Each value is the energy of its equation's right side less the left, so a large positive one is a very unfavourable step. What isn't in square brackets is a gas. Each gas is the one written molecule, though some would condense or form dimers, as those of Al and Ga do strongly. Plane-wave PAW DFT, with no zero-point terms. Learned potentials proposed the structures, r²SCAN+rVV10 converged them, and any other method is a single point on those. RPBE has no dispersion term, so can put a state that dispersion binds, as it does a large adsorbed molecule, far too high. This sort missed our check against the temperatures at which chlorosilanes and TiCl₄ begin to etch fluoride powders, which tests only an order. Over 17 cases, the energy of an atom's whole removal from one flat face in r²SCAN+rVV10 put 28 of 38 like pairs (74%) in the measured order, where the mark was 75% and chance gives 50%. Those cases rest on seven slabs, and no other ligand or sort of surface was tested. With two or more ligands on the atom, one search alone can miss a far lower form. "], "members": [{"member": "1", "note": "[surface] + Si(CH₃)₃(OCH₃) → [Zr with 1 OCH₃] + SiF(CH₃)₃.", "r²SCAN+rVV10": -0.45, "HSE06-D3(BJ)": -0.46, "rev-vdW-DF2": -0.44, "RPBE": -0.42, "ωB97M-V": -0.43}, {"member": "2", "note": "[Zr with 1 OCH₃] + Si(CH₃)₃(OCH₃) → [Zr with 2 OCH₃] + SiF(CH₃)₃.", "r²SCAN+rVV10": -0.25, "HSE06-D3(BJ)": -0.2, "rev-vdW-DF2": -0.2, "RPBE": 0.13, "ωB97M-V": -0.23}, {"member": "3", "note": "[Zr with 2 OCH₃] + Si(CH₃)₃(OCH₃) → [Zr with 3 OCH₃] + SiF(CH₃)₃. By a learned potential, the surface with 3 OCH₃ on its Zr atom and 3 F fewer is metastable by about 0.2 eV.", "r²SCAN+rVV10": -0.14, "HSE06-D3(BJ)": -0.12, "rev-vdW-DF2": -0.11, "RPBE": 0.19, "ωB97M-V": -0.15}, {"member": "4", "note": "[Zr with 3 OCH₃] + Si(CH₃)₃(OCH₃) → [Zr with 4 OCH₃] + SiF(CH₃)₃. By a learned potential, the surface with 4 OCH₃ on its Zr atom and 4 F fewer is metastable by about 0.2 eV.", "r²SCAN+rVV10": -0.11, "HSE06-D3(BJ)": -0.05, "rev-vdW-DF2": -0.06, "RPBE": 0.3, "ωB97M-V": -0.08}], "agreement": {"margin": 0.03, "all methods but RPBE": {"on_each_member's_sign": {"agree": 4, "disagree": 0}, "on_each_pair's_order": {"agree": 5, "disagree": 0, "too_close_to_tell": 1}}, "all methods": {"on_each_member's_sign": {"agree": 1, "disagree": 3}, "on_each_pair's_order": {"agree": 5, "disagree": 0, "too_close_to_tell": 1}}, "HSE06-D3(BJ) against r²SCAN+rVV10": {"on_each_member's_sign": {"agree": 4, "disagree": 0}, "on_each_pair's_order": {"agree": 5, "disagree": 0, "too_close_to_tell": 1}, "mean_difference": 0.03, "mean_absolute_difference_as_percent_of_the_mean_size": 14.7, "mean_absolute_difference_in_changes_between_members_as_percent_of_their_mean_size": 21.2}, "rev-vdW-DF2 against r²SCAN+rVV10": {"on_each_member's_sign": {"agree": 4, "disagree": 0}, "on_each_pair's_order": {"agree": 5, "disagree": 0, "too_close_to_tell": 1}, "mean_difference": 0.035, "mean_absolute_difference_as_percent_of_the_mean_size": 14.7, "mean_absolute_difference_in_changes_between_members_as_percent_of_their_mean_size": 12.4}, "ωB97M-V against r²SCAN+rVV10": {"on_each_member's_sign": {"agree": 4, "disagree": 0}, "on_each_pair's_order": {"agree": 5, "disagree": 0, "too_close_to_tell": 1}, "mean_difference": 0.015, "mean_absolute_difference_as_percent_of_the_mean_size": 8.4, "mean_absolute_difference_in_changes_between_members_as_percent_of_their_mean_size": 10.6}, "RPBE against r²SCAN+rVV10": {"on_each_member's_sign": {"agree": 1, "disagree": 3}, "on_each_pair's_order": {"agree": 5, "disagree": 0, "too_close_to_tell": 1}, "mean_difference": 0.287, "mean_absolute_difference_as_percent_of_the_mean_size": 121.1, "mean_absolute_difference_in_changes_between_members_as_percent_of_their_mean_size": 105.3}}}, {"quantity": "the energy of the whole removal from this site by that reagent, in eV", "methods_and_checks": ["A model of a step in thermal atomic layer etching. Materials and reagents are varied systematically, so this pair needn't be a known or workable etch. Each value is the energy of its equation's right side less the left, so a large positive one is a very unfavourable step. What isn't in square brackets is a gas. Each gas is the one written molecule, though some would condense or form dimers, as those of Al and Ga do strongly. Plane-wave PAW DFT, with no zero-point terms. Learned potentials proposed the structures, r²SCAN+rVV10 converged them, and any other method is a single point on those. RPBE has no dispersion term, so can put a state that dispersion binds, as it does a large adsorbed molecule, far too high. This sort missed our check against the temperatures at which chlorosilanes and TiCl₄ begin to etch fluoride powders, which tests only an order. Over 17 cases, the energy of an atom's whole removal from one flat face in r²SCAN+rVV10 put 28 of 38 like pairs (74%) in the measured order, where the mark was 75% and chance gives 50%. Those cases rest on seven slabs, and no other ligand or sort of surface was tested. With two or more ligands on the atom, one search alone can miss a far lower form. "], "members": [{"member": "1", "note": "[surface] + Si(CH₃)₃(OCH₃) → [vacancy] + ZrF₃(OCH₃) + SiF(CH₃)₃.", "r²SCAN+rVV10": 2.58, "HSE06-D3(BJ)": 2.23, "rev-vdW-DF2": 1.86, "RPBE": 0.33, "ωB97M-V": 2.58}, {"member": "2", "note": "[surface] + 2 Si(CH₃)₃(OCH₃) → [vacancy] + ZrF₂(OCH₃)₂ + 2 SiF(CH₃)₃.", "r²SCAN+rVV10": 2.49, "HSE06-D3(BJ)": 2.13, "rev-vdW-DF2": 1.79, "RPBE": 0.22, "ωB97M-V": 2.5}, {"member": "3", "note": "[surface] + 3 Si(CH₃)₃(OCH₃) → [vacancy] + ZrF(OCH₃)₃ + 3 SiF(CH₃)₃.", "r²SCAN+rVV10": 2.46, "HSE06-D3(BJ)": 2.1, "rev-vdW-DF2": 1.78, "RPBE": 0.17, "ωB97M-V": 2.48}, {"member": "4", "note": "[surface] + 4 Si(CH₃)₃(OCH₃) → [vacancy] + Zr(OCH₃)₄ + 4 SiF(CH₃)₃.", "r²SCAN+rVV10": 2.5, "HSE06-D3(BJ)": 2.12, "rev-vdW-DF2": 1.83, "RPBE": 0.19, "ωB97M-V": 2.52}], "agreement": {"margin": 0.03, "all methods but RPBE": {"on_each_member's_sign": {"agree": 4, "disagree": 0}, "on_each_pair's_order": {"agree": 2, "disagree": 0, "too_close_to_tell": 4}}, "all methods": {"on_each_member's_sign": {"agree": 4, "disagree": 0}, "on_each_pair's_order": {"agree": 2, "disagree": 0, "too_close_to_tell": 4}}, "HSE06-D3(BJ) against r²SCAN+rVV10": {"on_each_member's_sign": {"agree": 4, "disagree": 0}, "on_each_pair's_order": {"agree": 3, "disagree": 0, "too_close_to_tell": 3}, "mean_difference": -0.363, "mean_absolute_difference_as_percent_of_the_mean_size": 14.5, "mean_absolute_difference_in_changes_between_members_as_percent_of_their_mean_size": 24.3}, "rev-vdW-DF2 against r²SCAN+rVV10": {"on_each_member's_sign": {"agree": 4, "disagree": 0}, "on_each_pair's_order": {"agree": 3, "disagree": 0, "too_close_to_tell": 3}, "mean_difference": -0.693, "mean_absolute_difference_as_percent_of_the_mean_size": 27.6, "mean_absolute_difference_in_changes_between_members_as_percent_of_their_mean_size": 45.9}, "ωB97M-V against r²SCAN+rVV10": {"on_each_member's_sign": {"agree": 4, "disagree": 0}, "on_each_pair's_order": {"agree": 4, "disagree": 0, "too_close_to_tell": 2}, "mean_difference": 0.0125, "mean_absolute_difference_as_percent_of_the_mean_size": 0.5, "mean_absolute_difference_in_changes_between_members_as_percent_of_their_mean_size": 18.9}, "RPBE against r²SCAN+rVV10": {"on_each_member's_sign": {"agree": 4, "disagree": 0}, "on_each_pair's_order": {"agree": 3, "disagree": 0, "too_close_to_tell": 3}, "mean_difference": -2.28, "mean_absolute_difference_as_percent_of_the_mean_size": 90.9, "mean_absolute_difference_in_changes_between_members_as_percent_of_their_mean_size": 54.1}}}]}